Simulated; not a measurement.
{"material": "amorphous Ca₀.₈Ti₀.₂O₁.₂ on 4H-SiC", "family": "amorphous insulators on GaN and silicon carbide", "design": {"channel": "4H-SiC", "host": "Ca", "guest": "Ti", "share": 0.2, "nitrogen": 0}, "what": "one periodic stack of amorphous Ca₀.₈Ti₀.₂O₁.₂ and 4H-SiC(0001), with two interfaces", "formula": "Ca36Ti9C120H24O66Si120", "method": "Quenched from the melt with the learned potential PET-MAD, and partly relaxed in r²SCAN with the channel's inner planes held. The barriers use this stack's line-up, HSE06 edges for the channel, and dielectric-dependent PBE0 edges for the vibrating glass. The channel is two mirrored halves, whose backs are capped with hydrogen and face each other across a gap.", "check_against_measurements": {"summary": "Barriers for holes were compared with 18 photoemission values from three groups, mostly of simple oxides on GaN. A change of insulator within one group's values was 0.63 eV off, against 1.03 eV for predicting no change, but among the metal oxides alone it was hardly better than predicting no change. Barriers for electrons failed the same check (1.6 eV off, no better than no change), and oxynitrides, the interface's own dipole and the other properties are unchecked.", "properties": {"barrier for holes": {"bar": "missed, with an error in a change of 0.63 eV, where 0.5 was allowed and predicting no change gives 1.03", "least_change_taken_as_resolved": "0.65 eV"}}, "failed": {"barrier for electrons": "an error in a change of 1.63 eV, against a bar of 0.50 and 1.60 for predicting no change"}}, "known_limit": "Against 12 measured cases on GaN and SiC, ten of this method's conduction edges were within about 0.8 eV, as often high as low. MgO's was about 3 eV too low, and that of an oxide of Al and Ti 1.5 eV too high. So a change in the barrier for electrons between insulators was no better than predicting none.", "caveats": ["By our own rule, a cell is partly crystallised if its cations' strongest Bragg peak is over half a perfect crystal's. Glassy ones have 0.15 to 0.4 of it, and some lie between.", "The hybrid's gaps of these glasses can miss those of real films by about 2 eV either way. Silica's is 9.9 eV against a measured 8.9 (Afanas'ev and Stesmans, 2000), and MgO's barriers on GaN are 2.3 eV for holes and 0.1 for electrons, against a measured 1.2 and 2.8 (Supardan and colleagues, 2019)."], "quench_ps": 13.8, "partly_crystallised": false, "strongest_bragg_peak_of_the_cations": 0.29, "barriers_ev": {"electrons": -1.033, "holes": 3.289}, "r2scan_gap_at_one_k_point_ev": 0.419, "largest_force_left_ev_angstrom": 0.327, "structure_from_learned_potential": {"lattice_angstrom": [[9.228, 5.328, 0.0], [-9.228, 5.328, 0.0], [0.0, 0.0, 50.767]], "sites_fractional": [["Si", 0.0013, 0.5021, 0.5408], ["Si", 0.1683, 0.8379, 0.5401], ["Si", 0.9984, 0.0014, 0.5392], ["Si", 0.1696, 0.3342, 0.5398], ["Si", 0.3352, 0.6664, 0.5398], ["Si", 0.3349, 0.172, 0.5387], ["Si", 0.4981, 0.4999, 0.5399], ["Si", 0.6614, 0.8288, 0.541], ["Si", 0.4998, 0.0015, 0.5406], ["Si", 0.6678, 0.3343, 0.5404], ["Si", 0.8349, 0.6664, 0.5398], ["Si", 0.8311, 0.1672, 0.5406], ["C", 0.1684, 0.6693, 0.5281], ["C", 0.3344, 0.0035, 0.5276], ["C", 0.1664, 0.1678, 0.5268], ["C", 0.3335, 0.5002, 0.527], ["C", 0.4994, 0.8341, 0.5276], ["C", 0.5021, 0.3367, 0.5272], ["C", 0.6659, 0.6658, 0.528], ["C", 0.8287, 0.9983, 0.5281], ["C", 0.6663, 0.1672, 0.5276], ["C", 0.8349, 0.5003, 0.5273], ["C", 0.0005, 0.8346, 0.5273], ["C", 0.001, 0.3336, 0.5284], ["Si", 0.1668, 0.6671, 0.4907], ["Si", 0.3336, 0.0005, 0.4904], ["Si", 0.1665, 0.1669, 0.49], ["Si", 0.3333, 0.4999, 0.4901], ["Si", 0.5001, 0.8337, 0.4905], ["Si", 0.5007, 0.3343, 0.4902], ["Si", 0.6664, 0.6665, 0.4906], ["Si", 0.8317, 0.9994, 0.4907], ["Si", 0.6666, 0.1667, 0.4906], ["Si", 0.8336, 0.4999, 0.4905], ["Si", 0.0001, 0.8333, 0.4903], ["Si", 1.0, 0.3333, 0.4908], ["C", 0.1667, 0.5, 0.4779], ["C", 0.3333, 0.8333, 0.4779], ["C", 0.1667, 1.0, 0.4779], ["C", 0.3333, 0.3333, 0.4779], ["C", 0.5, 0.6667, 0.4779], ["C", 0.5, 0.1667, 0.4779], ["C", 0.6667, 0.5, 0.4779], ["C", 0.8333, 0.8333, 0.4779], ["C", 0.6667, 1.0, 0.4779], ["C", 0.8333, 0.3333, 0.4779], ["C", 0.0, 0.6667, 0.4779], ["C", 0.0, 0.1667, 0.4779], ["Si", 0.1667, 0.5, 0.4406], ["Si", 0.3333, 0.8333, 0.4406], ["Si", 0.1667, 1.0, 0.4406], ["Si", 0.3333, 0.3333, 0.4406], ["Si", 0.5, 0.6667, 0.4406], ["Si", 0.5, 0.1667, 0.4406], ["Si", 0.6667, 0.5, 0.4406], ["Si", 0.8333, 0.8333, 0.4406], ["Si", 0.6667, 1.0, 0.4406], ["Si", 0.8333, 0.3333, 0.4406], ["Si", 0.0, 0.6667, 0.4406], ["Si", 0.0, 0.1667, 0.4406], ["C", 0.1667, 0.6667, 0.4282], ["C", 0.3333, 0.0, 0.4282], ["C", 0.1667, 0.1667, 0.4282], ["C", 0.3333, 0.5, 0.4282], ["C", 0.5, 0.8333, 0.4282], ["C", 0.5, 0.3333, 0.4282], ["C", 0.6667, 0.6667, 0.4282], ["C", 0.8333, 0.0, 0.4282], ["C", 0.6667, 0.1667, 0.4282], ["C", 0.8333, 0.5, 0.4282], ["C", 0.0, 0.8333, 0.4282], ["C", 0.0, 0.3333, 0.4282], ["Si", 0.1667, 0.6667, 0.391], ["Si", 0.3333, 0.0, 0.391], ["Si", 0.1667, 0.1667, 0.391], ["Si", 0.3333, 0.5, 0.391], ["Si", 0.5, 0.8333, 0.391], ["Si", 0.5, 0.3333, 0.391], ["Si", 0.6667, 0.6667, 0.391], ["Si", 0.8333, 0.0, 0.391], ["Si", 0.6667, 0.1667, 0.391], ["Si", 0.8333, 0.5, 0.391], ["Si", 0.0, 0.8333, 0.391], ["Si", 0.0, 0.3333, 0.391], ["C", 1.0, 0.5, 0.3787], ["C", 0.1667, 0.8333, 0.3787], ["C", 0.0, 0.0, 0.3787], ["C", 0.1667, 0.3333, 0.3787], ["C", 0.3333, 0.6667, 0.3787], ["C", 0.3333, 0.1667, 0.3787], ["C", 0.5, 0.5, 0.3787], ["C", 0.6667, 0.8333, 0.3787], ["C", 0.5, 1.0, 0.3787], ["C", 0.6667, 0.3333, 0.3787], ["C", 0.8333, 0.6667, 0.3787], ["C", 0.8333, 0.1667, 0.3787], ["Si", 1.0, 0.5, 0.3414], ["Si", 0.1667, 0.8333, 0.3414], ["Si", 0.0, 0.0, 0.3414], ["Si", 0.1667, 0.3333, 0.3414], ["Si", 0.3333, 0.6667, 0.3414], ["Si", 0.3333, 0.1667, 0.3414], ["Si", 0.5, 0.5, 0.3414], ["Si", 0.6667, 0.8333, 0.3414], ["Si", 0.5, 1.0, 0.3414], ["Si", 0.6667, 0.3333, 0.3414], ["Si", 0.8333, 0.6667, 0.3414], ["Si", 0.8333, 0.1667, 0.3414], ["C", 0.1667, 0.6667, 0.329], ["C", 0.3333, 0.0, 0.329], ["C", 0.1667, 0.1667, 0.329], ["C", 0.3333, 0.5, 0.329], ["C", 0.5, 0.8333, 0.329], ["C", 0.5, 0.3333, 0.329], ["C", 0.6667, 0.6667, 0.329], ["C", 0.8333, 0.0, 0.329], ["C", 0.6667, 0.1667, 0.329], ["C", 0.8333, 0.5, 0.329], ["C", 0.0, 0.8333, 0.329], ["C", 0.0, 0.3333, 0.329], ["H", 0.1667, 0.6667, 0.3079], ["H", 0.3333, 0.0, 0.3079], ["H", 0.1667, 0.1667, 0.3079], ["H", 0.3333, 0.5, 0.3079], ["H", 0.5, 0.8333, 0.3079], ["H", 0.5, 0.3333, 0.3079], ["H", 0.6667, 0.6667, 0.3079], ["H", 0.8333, 0.0, 0.3079], ["H", 0.6667, 0.1667, 0.3079], ["H", 0.8333, 0.5, 0.3079], ["H", 0.0, 0.8333, 0.3079], ["H", 0.0, 0.3333, 0.3079], ["Si", 0.9984, 0.502, 0.9985], ["Si", 0.1719, 0.8374, 0.9975], ["Si", 0.0023, 0.0002, 0.0081], ["Si", 0.1637, 0.3326, 0.9993], ["Si", 0.3322, 0.6649, 0.9987], ["Si", 0.3372, 0.1656, 0.9993], ["Si", 0.4992, 0.4999, 0.9987], ["Si", 0.6745, 0.8388, 0.9982], ["Si", 0.5024, 0.9943, 0.9994], ["Si", 0.6667, 0.3318, 0.9979], ["Si", 0.8277, 0.6664, 0.9985], ["Si", 0.8316, 0.1762, 0.9994], ["C", 0.1662, 0.6683, 0.0114], ["C", 0.3356, 0.9996, 0.0121], ["C", 0.1699, 0.1682, 0.0125], ["C", 0.3308, 0.4972, 0.0121], ["C", 0.5029, 0.8297, 0.0121], ["C", 0.5016, 0.3338, 0.0116], ["C", 0.6656, 0.6687, 0.012], ["C", 0.8373, 0.0076, 0.012], ["C", 0.665, 0.1666, 0.0125], ["C", 0.8314, 0.5002, 0.0114], ["C", 0.0004, 0.8319, 0.0121], ["C", 0.0002, 0.3367, 0.0122], ["Si", 0.1669, 0.6671, 0.0487], ["Si", 0.3342, 0.9996, 0.049], ["Si", 0.1684, 0.1681, 0.0503], ["Si", 0.3329, 0.5, 0.049], ["Si", 0.5001, 0.8318, 0.0489], ["Si", 0.5012, 0.3336, 0.0488], ["Si", 0.6655, 0.6664, 0.0489], ["Si", 0.8327, 0.0013, 0.05], ["Si", 0.6662, 0.1673, 0.0492], ["Si", 0.8324, 0.4995, 0.0487], ["Si", 0.0002, 0.8317, 0.0499], ["Si", 0.0002, 0.3349, 0.0492], ["C", 0.1667, 0.5, 0.0619], ["C", 0.3333, 0.8333, 0.0619], ["C", 0.1667, 1.0, 0.0619], ["C", 0.3333, 0.3333, 0.0619], ["C", 0.5, 0.6667, 0.0619], ["C", 0.5, 0.1667, 0.0619], ["C", 0.6667, 0.5, 0.0619], ["C", 0.8333, 0.8333, 0.0619], ["C", 0.6667, 1.0, 0.0619], ["C", 0.8333, 0.3333, 0.0619], ["C", 0.0, 0.6667, 0.0619], ["C", 0.0, 0.1667, 0.0619], ["Si", 0.1667, 0.5, 0.0992], ["Si", 0.3333, 0.8333, 0.0992], ["Si", 0.1667, 1.0, 0.0992], ["Si", 0.3333, 0.3333, 0.0992], ["Si", 0.5, 0.6667, 0.0992], ["Si", 0.5, 0.1667, 0.0992], ["Si", 0.6667, 0.5, 0.0992], ["Si", 0.8333, 0.8333, 0.0992], ["Si", 0.6667, 1.0, 0.0992], ["Si", 0.8333, 0.3333, 0.0992], ["Si", 0.0, 0.6667, 0.0992], ["Si", 0.0, 0.1667, 0.0992], ["C", 0.1667, 0.6667, 0.1116], ["C", 0.3333, 0.0, 0.1116], ["C", 0.1667, 0.1667, 0.1116], ["C", 0.3333, 0.5, 0.1116], ["C", 0.5, 0.8333, 0.1116], ["C", 0.5, 0.3333, 0.1116], ["C", 0.6667, 0.6667, 0.1116], ["C", 0.8333, 0.0, 0.1116], ["C", 0.6667, 0.1667, 0.1116], ["C", 0.8333, 0.5, 0.1116], ["C", 0.0, 0.8333, 0.1116], ["C", 0.0, 0.3333, 0.1116], ["Si", 0.1667, 0.6667, 0.1488], ["Si", 0.3333, 0.0, 0.1488], ["Si", 0.1667, 0.1667, 0.1488], ["Si", 0.3333, 0.5, 0.1488], ["Si", 0.5, 0.8333, 0.1488], ["Si", 0.5, 0.3333, 0.1488], ["Si", 0.6667, 0.6667, 0.1488], ["Si", 0.8333, 0.0, 0.1488], ["Si", 0.6667, 0.1667, 0.1488], ["Si", 0.8333, 0.5, 0.1488], ["Si", 0.0, 0.8333, 0.1488], ["Si", 0.0, 0.3333, 0.1488], ["C", 1.0, 0.5, 0.1611], ["C", 0.1667, 0.8333, 0.1611], ["C", 0.0, 0.0, 0.1611], ["C", 0.1667, 0.3333, 0.1611], ["C", 0.3333, 0.6667, 0.1611], ["C", 0.3333, 0.1667, 0.1611], ["C", 0.5, 0.5, 0.1611], ["C", 0.6667, 0.8333, 0.1611], ["C", 0.5, 1.0, 0.1611], ["C", 0.6667, 0.3333, 0.1611], ["C", 0.8333, 0.6667, 0.1611], ["C", 0.8333, 0.1667, 0.1611], ["Si", 1.0, 0.5, 0.1984], ["Si", 0.1667, 0.8333, 0.1984], ["Si", 0.0, 0.0, 0.1984], ["Si", 0.1667, 0.3333, 0.1984], ["Si", 0.3333, 0.6667, 0.1984], ["Si", 0.3333, 0.1667, 0.1984], ["Si", 0.5, 0.5, 0.1984], ["Si", 0.6667, 0.8333, 0.1984], ["Si", 0.5, 1.0, 0.1984], ["Si", 0.6667, 0.3333, 0.1984], ["Si", 0.8333, 0.6667, 0.1984], ["Si", 0.8333, 0.1667, 0.1984], ["C", 0.1667, 0.6667, 0.2108], ["C", 0.3333, 0.0, 0.2108], ["C", 0.1667, 0.1667, 0.2108], ["C", 0.3333, 0.5, 0.2108], ["C", 0.5, 0.8333, 0.2108], ["C", 0.5, 0.3333, 0.2108], ["C", 0.6667, 0.6667, 0.2108], ["C", 0.8333, 0.0, 0.2108], ["C", 0.6667, 0.1667, 0.2108], ["C", 0.8333, 0.5, 0.2108], ["C", 0.0, 0.8333, 0.2108], ["C", 0.0, 0.3333, 0.2108], ["H", 0.1667, 0.6667, 0.2319], ["H", 0.3333, 0.0, 0.2319], ["H", 0.1667, 0.1667, 0.2319], ["H", 0.3333, 0.5, 0.2319], ["H", 0.5, 0.8333, 0.2319], ["H", 0.5, 0.3333, 0.2319], ["H", 0.6667, 0.6667, 0.2319], ["H", 0.8333, 0.0, 0.2319], ["H", 0.6667, 0.1667, 0.2319], ["H", 0.8333, 0.5, 0.2319], ["H", 0.0, 0.8333, 0.2319], ["H", 0.0, 0.3333, 0.2319], ["O", 0.6534, 0.2124, 0.916], ["O", 0.4685, 0.5627, 0.7959], ["O", 0.8485, 0.0377, 0.7467], ["Ca", 0.5082, 0.4979, 0.6541], ["Ca", 0.9536, 0.602, 0.6515], ["Ca", 0.4279, 0.509, 0.7531], ["O", 0.3114, 0.4508, 0.6824], ["O", 0.8347, 0.3244, 0.7427], ["Ca", 0.7167, 0.3763, 0.8834], ["Ca", 0.9692, 0.2581, 0.7674], ["Ca", 0.9852, 0.8434, 0.5962], ["O", 0.3099, 0.7407, 0.6776], ["O", 0.3251, 0.6534, 0.9669], ["O", 0.1227, 0.8159, 0.6281], ["O", 0.4851, 0.4966, 0.5729], ["O", 0.4981, 0.7596, 0.7423], ["O", 0.2175, 0.7553, 0.737], ["O", 0.0068, 0.5052, 0.5727], ["O", 0.7643, 0.145, 0.7993], ["Ca", 0.7727, 0.8439, 0.6561], ["Ca", 0.9537, 0.9995, 0.7105], ["O", 0.0061, 0.4192, 0.8026], ["O", 0.671, 0.3384, 0.5721], ["Ca", 0.4771, 0.9328, 0.6558], ["Ca", 0.6813, 0.929, 0.7779], ["Ca", 0.1812, 0.6747, 0.5972], ["O", 0.4971, 0.002, 0.5726], ["O", 0.4934, 0.4984, 0.967], ["O", 0.7028, 0.396, 0.8009], ["O", 0.8308, 0.1887, 0.9675], ["O", 0.3425, 0.6239, 0.8418], ["Ti", 0.3925, 0.8462, 0.7521], ["Ca", 0.1568, 0.4853, 0.9397], ["Ca", 0.7318, 0.111, 0.7194], ["Ca", 0.6602, 0.9922, 0.5997], ["O", 0.1872, 0.331, 0.5724], ["O", 0.9877, 0.881, 0.6781], ["O", 0.6425, 0.1475, 0.6324], ["Ca", 0.6664, 0.5067, 0.5971], ["Ti", 0.4501, 0.7039, 0.813], ["Ca", 0.0999, 0.4678, 0.8441], ["Ti", 0.1799, 0.3174, 0.7052], ["O", 0.7089, 0.8654, 0.9669], ["O", 0.1728, 0.848, 0.5725], ["O", 0.397, 0.088, 0.6636], ["Ti", 0.3198, 0.3172, 0.5964], ["O", 0.6418, 0.6599, 0.6842], ["Ca", 0.839, 0.3516, 0.6001], ["Ti", 0.8185, 0.326, 0.8128], ["O", 0.0156, 0.4368, 0.6345], ["O", 0.6387, 0.8306, 0.8207], ["Ca", 0.4303, 0.1991, 0.7062], ["O", 0.6351, 0.6769, 0.6212], ["O", 0.3324, 0.1656, 0.9676], ["O", 0.1874, 0.4, 0.7378], ["O", 0.8271, 0.6774, 0.9674], ["Ti", 0.8044, 0.316, 0.9382], ["Ca", 0.7262, 0.5366, 0.7056], ["O", 0.989, 0.4955, 0.9661], ["Ca", 0.6248, 0.5254, 0.8228], ["O", 0.5921, 0.3564, 0.6775], ["O", 0.1916, 0.1615, 0.6153], ["O", 0.5407, 0.392, 0.7362], ["Ca", 0.2382, 0.5489, 0.6503], ["Ca", 0.4586, 0.0983, 0.9432], ["Ca", 0.9377, 0.0824, 0.949], ["O", 0.1447, 0.3347, 0.8693], ["O", 0.9899, 0.2364, 0.6955], ["O", 0.638, 0.8087, 0.5735], ["Ca", 0.8587, 0.198, 0.6566], ["Ca", 0.4948, 0.733, 0.6985], ["Ti", 0.0245, 0.2014, 0.894], ["O", 0.4381, 0.7792, 0.6192], ["O", 0.8736, 0.052, 0.8782], ["O", 0.4691, 0.3033, 0.6208], ["Ca", 0.3502, 0.0358, 0.5977], ["O", 0.1487, 0.3102, 0.9674], ["O", 0.8283, 0.1693, 0.573], ["O", 0.3594, 0.5193, 0.9162], ["O", 0.5071, 0.9798, 0.9683], ["O", 0.9597, 0.5903, 0.6956], ["O", 0.3496, 0.4836, 0.6172], ["O", 0.8525, 0.0373, 0.6292], ["O", 0.4158, 0.8195, 0.788], ["Ca", 0.3871, 0.4848, 0.8751], ["O", 0.8271, 0.3131, 0.8483], ["O", 0.9969, 0.0081, 0.5708], ["O", 0.9502, 0.2714, 0.9206], ["O", 0.5791, 0.4562, 0.8625], ["Ca", 0.1594, 0.8058, 0.6958], ["O", 0.6763, 0.9703, 0.6823], ["Ca", 0.0402, 0.5102, 0.727], ["Ca", 0.3241, 0.3226, 0.9407], ["Ca", 0.5203, 0.6898, 0.9447], ["Ti", 0.5758, 0.2682, 0.6449], ["O", 0.6699, 0.3189, 0.9654], ["Ca", 0.6291, 0.2819, 0.7618], ["Ti", 0.4864, 0.6652, 0.5989], ["O", 0.8376, 0.6665, 0.5717], ["O", 0.5007, 0.0402, 0.7405], ["O", 0.3433, 0.6575, 0.5719], ["O", 0.1183, 0.1443, 0.9161], ["O", 0.2009, 0.1582, 0.7072], ["O", 0.3416, 0.192, 0.5709], ["Ca", 0.7493, 0.0471, 0.8457], ["Ca", 0.9839, 0.6795, 0.943], ["O", 0.8757, 0.48, 0.917], ["Ca", 0.0025, 0.169, 0.5978], ["Ca", 0.1676, 0.0272, 0.6517], ["O", 0.1675, 0.8434, 0.966], ["O", 0.7449, 0.4415, 0.6331]]}, "structure_after_r2scan": {"lattice_angstrom": [[9.228, 5.328, 0.0], [-9.228, 5.328, 0.0], [0.0, 0.0, 50.767]], "sites_fractional": [["Si", 0.0032, 0.5035, 0.5405], ["Si", 0.1696, 0.8386, 0.5399], ["Si", 0.9984, 0.0, 0.5394], ["Si", 0.1674, 0.3323, 0.5394], ["Si", 0.3353, 0.6655, 0.5393], ["Si", 0.3348, 0.1717, 0.5382], ["Si", 0.4972, 0.4986, 0.5395], ["Si", 0.6615, 0.8279, 0.5409], ["Si", 0.5005, 0.0009, 0.5402], ["Si", 0.6686, 0.3335, 0.5402], ["Si", 0.8353, 0.6661, 0.5393], ["Si", 0.8313, 0.1657, 0.5406], ["C", 0.1695, 0.6699, 0.5281], ["C", 0.3352, 0.0036, 0.5275], ["C", 0.1657, 0.1667, 0.5269], ["C", 0.3323, 0.4985, 0.527], ["C", 0.4999, 0.8335, 0.5277], ["C", 0.5027, 0.3361, 0.5272], ["C", 0.6656, 0.665, 0.528], ["C", 0.8292, 0.9975, 0.5284], ["C", 0.667, 0.1666, 0.5277], ["C", 0.8354, 0.4998, 0.5275], ["C", 0.0011, 0.8344, 0.5274], ["C", 0.0002, 0.3333, 0.5286], ["Si", 0.167, 0.6673, 0.4905], ["Si", 0.3337, 0.0005, 0.4902], ["Si", 0.1663, 0.1666, 0.4899], ["Si", 0.333, 0.4994, 0.49], ["Si", 0.5002, 0.8336, 0.4904], ["Si", 0.501, 0.3342, 0.4901], ["Si", 0.6662, 0.6663, 0.4904], ["Si", 0.8317, 0.9991, 0.4907], ["Si", 0.6668, 0.1666, 0.4905], ["Si", 0.8337, 0.4997, 0.4904], ["Si", 0.0003, 0.8334, 0.4902], ["Si", 0.9998, 0.3331, 0.4906], ["C", 0.1667, 0.5, 0.4779], ["C", 0.3333, 0.8333, 0.4779], ["C", 0.1667, 1.0, 0.4779], ["C", 0.3333, 0.3333, 0.4779], ["C", 0.5, 0.6667, 0.4779], ["C", 0.5, 0.1667, 0.4779], ["C", 0.6667, 0.5, 0.4779], ["C", 0.8333, 0.8333, 0.4779], ["C", 0.6667, 1.0, 0.4779], ["C", 0.8333, 0.3333, 0.4779], ["C", 0.0, 0.6667, 0.4779], ["C", 0.0, 0.1667, 0.4779], ["Si", 0.1667, 0.5, 0.4406], ["Si", 0.3333, 0.8333, 0.4406], ["Si", 0.1667, 1.0, 0.4406], ["Si", 0.3333, 0.3333, 0.4406], ["Si", 0.5, 0.6667, 0.4406], ["Si", 0.5, 0.1667, 0.4406], ["Si", 0.6667, 0.5, 0.4406], ["Si", 0.8333, 0.8333, 0.4406], ["Si", 0.6667, 1.0, 0.4406], ["Si", 0.8333, 0.3333, 0.4406], ["Si", 0.0, 0.6667, 0.4406], ["Si", 0.0, 0.1667, 0.4406], ["C", 0.1667, 0.6667, 0.4282], ["C", 0.3333, 0.0, 0.4282], ["C", 0.1667, 0.1667, 0.4282], ["C", 0.3333, 0.5, 0.4282], ["C", 0.5, 0.8333, 0.4282], ["C", 0.5, 0.3333, 0.4282], ["C", 0.6667, 0.6667, 0.4282], ["C", 0.8333, 0.0, 0.4282], ["C", 0.6667, 0.1667, 0.4282], ["C", 0.8333, 0.5, 0.4282], ["C", 0.0, 0.8333, 0.4282], ["C", 0.0, 0.3333, 0.4282], ["Si", 0.1667, 0.6667, 0.391], ["Si", 0.3333, 0.0, 0.391], ["Si", 0.1667, 0.1667, 0.391], ["Si", 0.3333, 0.5, 0.391], ["Si", 0.5, 0.8333, 0.391], ["Si", 0.5, 0.3333, 0.391], ["Si", 0.6667, 0.6667, 0.391], ["Si", 0.8333, 0.0, 0.391], ["Si", 0.6667, 0.1667, 0.391], ["Si", 0.8333, 0.5, 0.391], ["Si", 0.0, 0.8333, 0.391], ["Si", 0.0, 0.3333, 0.391], ["C", 1.0, 0.5, 0.3787], ["C", 0.1667, 0.8333, 0.3787], ["C", 0.0, 0.0, 0.3787], ["C", 0.1667, 0.3333, 0.3787], ["C", 0.3333, 0.6667, 0.3787], ["C", 0.3333, 0.1667, 0.3787], ["C", 0.5, 0.5, 0.3787], ["C", 0.6667, 0.8333, 0.3787], ["C", 0.5, 1.0, 0.3787], ["C", 0.6667, 0.3333, 0.3787], ["C", 0.8333, 0.6667, 0.3787], ["C", 0.8333, 0.1667, 0.3787], ["Si", 1.0, 0.5, 0.3414], ["Si", 0.1667, 0.8333, 0.3414], ["Si", 0.0, 0.0, 0.3414], ["Si", 0.1667, 0.3333, 0.3414], ["Si", 0.3333, 0.6667, 0.3414], ["Si", 0.3333, 0.1667, 0.3414], ["Si", 0.5, 0.5, 0.3414], ["Si", 0.6667, 0.8333, 0.3414], ["Si", 0.5, 1.0, 0.3414], ["Si", 0.6667, 0.3333, 0.3414], ["Si", 0.8333, 0.6667, 0.3414], ["Si", 0.8333, 0.1667, 0.3414], ["C", 0.1667, 0.6667, 0.329], ["C", 0.3333, 0.0, 0.329], ["C", 0.1667, 0.1667, 0.329], ["C", 0.3333, 0.5, 0.329], ["C", 0.5, 0.8333, 0.329], ["C", 0.5, 0.3333, 0.329], ["C", 0.6667, 0.6667, 0.329], ["C", 0.8333, 0.0, 0.329], ["C", 0.6667, 0.1667, 0.329], ["C", 0.8333, 0.5, 0.329], ["C", 0.0, 0.8333, 0.329], ["C", 0.0, 0.3333, 0.329], ["H", 0.1667, 0.6667, 0.3079], ["H", 0.3333, 0.0, 0.3079], ["H", 0.1667, 0.1667, 0.3079], ["H", 0.3333, 0.5, 0.3079], ["H", 0.5, 0.8333, 0.3079], ["H", 0.5, 0.3333, 0.3079], ["H", 0.6667, 0.6667, 0.3079], ["H", 0.8333, 0.0, 0.3079], ["H", 0.6667, 0.1667, 0.3079], ["H", 0.8333, 0.5, 0.3079], ["H", 0.0, 0.8333, 0.3079], ["H", 0.0, 0.3333, 0.3079], ["Si", 0.9985, 0.5009, 0.9994], ["Si", 0.169, 0.8339, 0.9979], ["Si", 0.002, 0.9991, 0.0083], ["Si", 0.1624, 0.3296, 0.9998], ["Si", 0.3302, 0.6635, 0.9985], ["Si", 0.3368, 0.1638, 0.9998], ["Si", 0.4977, 0.4983, 0.9992], ["Si", 0.6712, 0.8364, 0.9983], ["Si", 0.5024, 0.9965, 0.9995], ["Si", 0.6668, 0.3336, 0.9995], ["Si", 0.8269, 0.6661, 0.9992], ["Si", 0.8301, 0.1749, 0.9999], ["C", 0.166, 0.6675, 0.0116], ["C", 0.3338, 0.9974, 0.012], ["C", 0.1696, 0.1667, 0.0127], ["C", 0.3297, 0.4965, 0.0119], ["C", 0.501, 0.8298, 0.0117], ["C", 0.5003, 0.3331, 0.0119], ["C", 0.664, 0.6673, 0.0121], ["C", 0.8358, 0.0057, 0.0116], ["C", 0.6645, 0.1669, 0.0128], ["C", 0.8323, 0.5012, 0.012], ["C", 0.9999, 0.831, 0.0121], ["C", 0.9993, 0.3346, 0.0124], ["Si", 0.1671, 0.6672, 0.0488], ["Si", 0.3338, 0.999, 0.0491], ["Si", 0.1682, 0.1675, 0.0504], ["Si", 0.3326, 0.4999, 0.049], ["Si", 0.4996, 0.8315, 0.0488], ["Si", 0.5007, 0.3332, 0.0491], ["Si", 0.665, 0.666, 0.049], ["Si", 0.8328, 0.001, 0.0501], ["Si", 0.6662, 0.1672, 0.0495], ["Si", 0.8326, 0.4999, 0.0491], ["Si", 0.0003, 0.8318, 0.0501], ["Si", 1.0, 0.3345, 0.0494], ["C", 0.1667, 0.5, 0.0619], ["C", 0.3333, 0.8333, 0.0619], ["C", 0.1667, 1.0, 0.0619], ["C", 0.3333, 0.3333, 0.0619], ["C", 0.5, 0.6667, 0.0619], ["C", 0.5, 0.1667, 0.0619], ["C", 0.6667, 0.5, 0.0619], ["C", 0.8333, 0.8333, 0.0619], ["C", 0.6667, 1.0, 0.0619], ["C", 0.8333, 0.3333, 0.0619], ["C", 0.0, 0.6667, 0.0619], ["C", 0.0, 0.1667, 0.0619], ["Si", 0.1667, 0.5, 0.0992], ["Si", 0.3333, 0.8333, 0.0992], ["Si", 0.1667, 1.0, 0.0992], ["Si", 0.3333, 0.3333, 0.0992], ["Si", 0.5, 0.6667, 0.0992], ["Si", 0.5, 0.1667, 0.0992], ["Si", 0.6667, 0.5, 0.0992], ["Si", 0.8333, 0.8333, 0.0992], ["Si", 0.6667, 1.0, 0.0992], ["Si", 0.8333, 0.3333, 0.0992], ["Si", 0.0, 0.6667, 0.0992], ["Si", 0.0, 0.1667, 0.0992], ["C", 0.1667, 0.6667, 0.1116], ["C", 0.3333, 0.0, 0.1116], ["C", 0.1667, 0.1667, 0.1116], ["C", 0.3333, 0.5, 0.1116], ["C", 0.5, 0.8333, 0.1116], ["C", 0.5, 0.3333, 0.1116], ["C", 0.6667, 0.6667, 0.1116], ["C", 0.8333, 0.0, 0.1116], ["C", 0.6667, 0.1667, 0.1116], ["C", 0.8333, 0.5, 0.1116], ["C", 0.0, 0.8333, 0.1116], ["C", 0.0, 0.3333, 0.1116], ["Si", 0.1667, 0.6667, 0.1488], ["Si", 0.3333, 0.0, 0.1488], ["Si", 0.1667, 0.1667, 0.1488], ["Si", 0.3333, 0.5, 0.1488], ["Si", 0.5, 0.8333, 0.1488], ["Si", 0.5, 0.3333, 0.1488], ["Si", 0.6667, 0.6667, 0.1488], ["Si", 0.8333, 0.0, 0.1488], ["Si", 0.6667, 0.1667, 0.1488], ["Si", 0.8333, 0.5, 0.1488], ["Si", 0.0, 0.8333, 0.1488], ["Si", 0.0, 0.3333, 0.1488], ["C", 1.0, 0.5, 0.1611], ["C", 0.1667, 0.8333, 0.1611], ["C", 0.0, 0.0, 0.1611], ["C", 0.1667, 0.3333, 0.1611], ["C", 0.3333, 0.6667, 0.1611], ["C", 0.3333, 0.1667, 0.1611], ["C", 0.5, 0.5, 0.1611], ["C", 0.6667, 0.8333, 0.1611], ["C", 0.5, 1.0, 0.1611], ["C", 0.6667, 0.3333, 0.1611], ["C", 0.8333, 0.6667, 0.1611], ["C", 0.8333, 0.1667, 0.1611], ["Si", 1.0, 0.5, 0.1984], ["Si", 0.1667, 0.8333, 0.1984], ["Si", 0.0, 0.0, 0.1984], ["Si", 0.1667, 0.3333, 0.1984], ["Si", 0.3333, 0.6667, 0.1984], ["Si", 0.3333, 0.1667, 0.1984], ["Si", 0.5, 0.5, 0.1984], ["Si", 0.6667, 0.8333, 0.1984], ["Si", 0.5, 1.0, 0.1984], ["Si", 0.6667, 0.3333, 0.1984], ["Si", 0.8333, 0.6667, 0.1984], ["Si", 0.8333, 0.1667, 0.1984], ["C", 0.1667, 0.6667, 0.2108], ["C", 0.3333, 0.0, 0.2108], ["C", 0.1667, 0.1667, 0.2108], ["C", 0.3333, 0.5, 0.2108], ["C", 0.5, 0.8333, 0.2108], ["C", 0.5, 0.3333, 0.2108], ["C", 0.6667, 0.6667, 0.2108], ["C", 0.8333, 0.0, 0.2108], ["C", 0.6667, 0.1667, 0.2108], ["C", 0.8333, 0.5, 0.2108], ["C", 0.0, 0.8333, 0.2108], ["C", 0.0, 0.3333, 0.2108], ["H", 0.1667, 0.6667, 0.2319], ["H", 0.3333, 0.0, 0.2319], ["H", 0.1667, 0.1667, 0.2319], ["H", 0.3333, 0.5, 0.2319], ["H", 0.5, 0.8333, 0.2319], ["H", 0.5, 0.3333, 0.2319], ["H", 0.6667, 0.6667, 0.2319], ["H", 0.8333, 0.0, 0.2319], ["H", 0.6667, 0.1667, 0.2319], ["H", 0.8333, 0.5, 0.2319], ["H", 0.0, 0.8333, 0.2319], ["H", 0.0, 0.3333, 0.2319], ["O", 0.6093, 0.1828, 0.919], ["O", 0.4443, 0.5263, 0.7969], ["O", 0.8304, 0.0127, 0.7488], ["Ca", 0.4884, 0.4812, 0.6524], ["Ca", 0.9665, 0.5908, 0.6529], ["Ca", 0.4064, 0.4824, 0.7537], ["O", 0.2811, 0.3761, 0.6824], ["O", 0.8214, 0.3035, 0.7445], ["Ca", 0.6881, 0.3428, 0.8858], ["Ca", 0.9548, 0.2366, 0.7691], ["Ca", 0.9887, 0.8379, 0.5956], ["O", 0.2828, 0.6964, 0.6764], ["O", 0.321, 0.6498, 0.9665], ["O", 0.1168, 0.801, 0.6288], ["O", 0.4809, 0.4932, 0.5728], ["O", 0.4708, 0.7209, 0.7435], ["O", 0.205, 0.7483, 0.7379], ["O", 0.0151, 0.5124, 0.5727], ["O", 0.7569, 0.1168, 0.8019], ["Ca", 0.7529, 0.8253, 0.6566], ["Ca", 0.937, 0.9665, 0.7143], ["O", 0.9864, 0.396, 0.8043], ["O", 0.673, 0.3371, 0.5723], ["Ca", 0.4416, 0.9121, 0.6562], ["Ca", 0.6568, 0.9123, 0.7788], ["Ca", 0.1927, 0.685, 0.5967], ["O", 0.4983, 0.0015, 0.5723], ["O", 0.4901, 0.4941, 0.9674], ["O", 0.6779, 0.3578, 0.8014], ["O", 0.825, 0.1844, 0.9676], ["O", 0.3219, 0.5958, 0.843], ["Ti", 0.3746, 0.8136, 0.7549], ["Ca", 0.1415, 0.4647, 0.9408], ["Ca", 0.7224, 0.092, 0.7208], ["Ca", 0.6547, 0.9869, 0.5996], ["O", 0.1791, 0.3257, 0.5725], ["O", 0.9639, 0.8628, 0.6787], ["O", 0.6189, 0.1302, 0.6331], ["Ca", 0.6671, 0.5108, 0.5953], ["Ti", 0.428, 0.6692, 0.8142], ["Ca", 0.079, 0.4388, 0.8466], ["Ti", 0.1455, 0.2848, 0.7084], ["O", 0.7003, 0.8597, 0.9668], ["O", 0.1778, 0.8521, 0.5725], ["O", 0.3251, 0.019, 0.6747], ["Ti", 0.3137, 0.3161, 0.5949], ["O", 0.6119, 0.6371, 0.6842], ["Ca", 0.8511, 0.3535, 0.5977], ["Ti", 0.7991, 0.2955, 0.8143], ["O", 0.9906, 0.3932, 0.6375], ["O", 0.6148, 0.8026, 0.821], ["Ca", 0.3941, 0.2067, 0.7019], ["O", 0.6246, 0.6641, 0.6216], ["O", 0.3312, 0.1576, 0.968], ["O", 0.1633, 0.3921, 0.7383], ["O", 0.8275, 0.6801, 0.9679], ["Ti", 0.7638, 0.285, 0.9407], ["Ca", 0.7087, 0.5205, 0.7041], ["O", 0.9926, 0.4946, 0.9673], ["Ca", 0.5967, 0.4833, 0.8236], ["O", 0.5831, 0.3409, 0.6741], ["O", 0.1958, 0.1625, 0.616], ["O", 0.53, 0.377, 0.7351], ["Ca", 0.2109, 0.4937, 0.6522], ["Ca", 0.3716, 0.0137, 0.9438], ["Ca", 0.9255, 0.0694, 0.9502], ["O", 0.1327, 0.3082, 0.8696], ["O", 0.958, 0.1908, 0.6972], ["O", 0.6372, 0.8057, 0.5737], ["Ca", 0.8339, 0.1672, 0.6579], ["Ca", 0.4796, 0.7245, 0.6993], ["Ti", 0.0141, 0.1709, 0.8945], ["O", 0.4411, 0.7834, 0.6181], ["O", 0.8701, 0.0179, 0.8769], ["O", 0.4761, 0.3043, 0.6204], ["Ca", 0.361, 0.0464, 0.5968], ["O", 0.145, 0.3008, 0.9678], ["O", 0.8298, 0.1657, 0.5734], ["O", 0.348, 0.507, 0.9167], ["O", 0.5104, 0.9922, 0.9682], ["O", 0.9435, 0.5765, 0.6973], ["O", 0.3399, 0.4786, 0.6173], ["O", 0.8445, 0.0206, 0.6298], ["O", 0.3792, 0.7754, 0.7902], ["Ca", 0.3712, 0.4601, 0.8767], ["O", 0.8062, 0.2839, 0.8496], ["O", 0.9966, 0.0035, 0.5712], ["O", 0.9336, 0.2386, 0.9185], ["O", 0.5578, 0.4268, 0.8634], ["Ca", 0.159, 0.8003, 0.6959], ["O", 0.6442, 0.9498, 0.6827], ["Ca", 0.0215, 0.5056, 0.7308], ["Ca", 0.3253, 0.3149, 0.9419], ["Ca", 0.5139, 0.6801, 0.945], ["Ti", 0.6077, 0.2923, 0.6408], ["O", 0.6755, 0.3313, 0.9671], ["Ca", 0.6111, 0.2593, 0.7613], ["Ti", 0.4828, 0.6633, 0.5983], ["O", 0.8387, 0.667, 0.5713], ["O", 0.5135, 0.0049, 0.7494], ["O", 0.3433, 0.6548, 0.5716], ["O", 0.1132, 0.1225, 0.917], ["O", 0.1709, 0.1383, 0.7187], ["O", 0.3402, 0.1927, 0.5706], ["Ca", 0.7388, 0.0149, 0.8466], ["Ca", 0.9673, 0.6551, 0.9439], ["O", 0.8476, 0.4477, 0.9184], ["Ca", 0.9976, 0.157, 0.5989], ["Ca", 0.1413, 0.0024, 0.6513], ["O", 0.1643, 0.836, 0.9657], ["O", 0.7674, 0.4548, 0.6296]]}, "definitions": "The barrier for holes is the channel's valence edge less the insulator's, and that for electrons is the insulator's conduction edge less the channel's. By our own rule, the glass's valence edge passes over one filled level for every 20 anions, which in oxides usually puts it 0.2 to 0.7 eV under the highest, and with nitrogen can put it further. Its conduction edge passes over up to as many empty levels that are spread over fewer than ten atoms.", "run_times": ["r²SCAN and HSE06 on the channel's crystal (8 atoms): 8 s on 16 vCPUs (Intel Xeon).", "melt, quench and vibrations of the glass with PET-MAD, 6 runs (110 atoms): 1,774 to 5,575 s each on 4 vCPUs (AMD EPYC).", "r²SCAN relaxation of the glass in the DFT code, 6 runs (110 atoms): 183 to 879 s each on 16 vCPUs (Intel Xeon).", "levels of the glass in the DFT code, once with HSE06 and twice with dielectric-dependent PBE0, 6 runs (110 atoms): 366 to 695 s each on 16 vCPUs (AMD EPYC, Intel Xeon).", "melt and quench of the insulator on the channel with PET-MAD, 10 runs (279 atoms): 782 to 3,190 s each on 16 vCPUs (AMD EPYC, Intel Xeon).", "r²SCAN relaxation of the stack in the DFT code, 10 runs (375 atoms): 190 to 573 s each on 16 vCPUs (AMD EPYC, Intel Xeon)."]}